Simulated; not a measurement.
{"formula": "Sc4C2S", "space_group": "Cmcm", "property": "plasma frequency and Fermi velocity", "method": {"name": "r²SCAN", "program": "The DFT code and BoltzTraP2 26.3.1", "known_error": "In our tests on 28 metals, its plasma frequencies missed the measured ones by 13% in the median and were mostly too high, most of all in the magnets Fe and FeSn, at 1.7 and 2.6 times the measured."}, "notes": ["BoltzTraP2 interpolated the bands from 610 irreducible k-points. The sums over the Fermi surface are at 300 K, without spin–orbit coupling. The plasma frequency is Drude's, unscreened. All electrons are taken to have one mean free path λ, which isn't calculated. Correlations that make electrons heavier are left out.", "These are the figures of the magnetic order that is given, and can change much with that order."], "caution": "The crystal's structure or ground state is in some doubt; see the notes after the results.", "structure": {"cell": {"a": 3.409, "b": 11.19, "c": 11.389}, "sites": [["Sc", "4a", 0, 0, 0], ["Sc", "4c", 0, 0.4351, 0.25], ["Sc", "8f", 0, 0.2602, 0.608], ["C", "8f", 0, 0.366, 0.0623], ["S", "4c", 0, 0.1089, 0.25]], "relaxed_in": "r²SCAN", "starting_structure": "a calculated one from the Alexandria database"}, "values": {"plasma_frequency_eV": 1.87, "rms_fermi_velocity_1e5_m_per_s": 2.43, "resistivity_times_mean_free_path_1e-16_ohm_m2": 36.1, "lowest_plasma_frequency_eV": 1.35, "highest_plasma_frequency_eV": 2.52, "resistivity_times_mean_free_path_along_best_axis_1e-16_ohm_m2": 20.8, "resistivity_times_mean_free_path_along_worst_axis_1e-16_ohm_m2": 64.7}, "ground_state": {"method": "r²SCAN", "program": "dft", "energy_above_hull_meV_per_atom": 52, "magnetic_order": "antiferromagnetic"}, "notes_on_the_results": {"notes": ["The plasma frequency is 2.52 eV along a, 1.53 along c and 1.35 along b, with a root mean square of 1.87. On their own k-mesh, these sums have 0.35 states per eV and atom at the Fermi level.", "The resistivity times λ is 20.8 × 10⁻¹⁶ Ω m² along a, 51.3 along c and 64.7 along b, with a harmonic mean of 36.1.", "The remaining notes are on the crystal's structure and ground state.", "Only some starts reach its moments, and DFT often gives such a metal moments that the real one lacks, so this one's may not be real."]}, "run_times": {"this_property": ["r²SCAN single point with band energies, 8 runs (28 atoms, 240 k-points, spin-polarised): from 39 s (bands at 40 k-points) to 2.4 min (bands at 320 k-points) on 16 vCPUs (AMD EPYC), summing to 13 min.", "BoltzTraP2, band interpolation and Boltzmann transport, 4 runs (28 atoms, 16 bands): from 5 s (40 irreducible k-points) to 7 s (610 irreducible k-points) on 4 vCPUs (AMD EPYC), summing to 22 s.", "Together these used 3.4 vCPU-hours."]}}